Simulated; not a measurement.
{"formula": "VOTe", "space_group": "Pmmn", "property": "magnetic moments under pressure", "method": {"name": "r²SCAN+rVV10, from cells of slightly less and more volume with the shape and atoms relaxed, at 0 K", "program": "dft", "known_error": "In our tests of r²SCAN on three strongly magnetic metals, the net moment's fall with pressure was within 12% of the measured one in two of them, but three times too small in YFe₂, and in 29 crystals whose d ln m/d ln V was 1 or more, another meta-GGA found no magnetic order in half, and typically differed by a factor of two in the rest."}, "notes": ["Its molecules, chains or layers are only weakly bound to one another, so the modulus, and any slope per GPa, is rough.", "The values leave out spin–orbit coupling.", "The remaining notes are on the crystal's structure and ground state.", "Without a U, r²SCAN+rVV10 can turn an insulating oxide or halide with moments into a metal.", "r²SCAN+rVV10 can give a metal moments that are too large, or that the real one lacks, and can choose the wrong order."], "caution": "The crystal's structure or ground state is in some doubt; see the notes after the results.", "values": {"log_moment_slope_with_log_volume": 0.27, "hydrostatic_bulk_modulus_GPa": 37.3}, "structure": {"origin_choice": 2, "cell": {"a": 3.228, "b": 3.567, "c": 9.137}, "sites": [["V", "2a", 0.25, 0.25, 0.1135], ["O", "2b", 0.25, 0.75, 0.0086], ["Te", "2a", 0.25, 0.25, 0.6878]], "relaxed_in": "r²SCAN+rVV10", "starting_structure": "a calculated one from the Alexandria database"}, "ground_state": {"method": "r²SCAN+rVV10", "program": "dft", "energy_above_hull_meV_per_atom": 167, "magnetic_order": "ferromagnetic", "kind_of_order_is_decided_in_this_method": false}, "notes_on_the_results": {"notes": ["With 2% less and more volume (steps of 0.02 in ln V), and the shape and atoms relaxed, in the same magnetic order, the pressure changes by +0.86 and −0.64 GPa, which is a bulk modulus of 37.3 GPa. Each 1% of volume changes a by 0.11%, b by 0.09% and c by 0.80%.", "The integral of the spin density's size, which is 0.71 μB per atom, changes by −0.55% when squeezed and by +0.54% when stretched, so d ln m/d ln V is 0.27. The net moment changes by −0.013 and +0.019 μB per formula unit.", "The remaining notes are on the crystal's structure and ground state.", "The crystal's relaxation began in space group P4/nmm with 6 atoms in the primitive cell, and didn't keep that symmetry.", "The magnetic order is undecided, since the lowest states are too close to rank with confidence."]}, "run_times": {"this_property": ["r²SCAN+rVV10 relaxation in a fixed cell, 9 runs (12 atoms, 400 k-points, spin-polarised): from 19 s (2 steps) to 55 s (4 steps) on 16 vCPUs (AMD EPYC), summing to 5.4 min."]}}